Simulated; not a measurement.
{"series": "Y adatoms on metals' fcc (100) faces", "what_changes": "the substrate's metal", "about": "These values are gathered from the members' own records, and the series may have further members that aren't given here. A pair of members is compared in the methods that have both. The methods disagree on it if two put it in opposite orders, each by more than any stated margin, and it's otherwise too close to tell if one is within that margin. Signs are counted likewise. A percentage is null where the mean size is within the margin. Agreement between methods doesn't show that they're right.", "quantities": [{"quantity": "barrier for hopping, in the easiest direction, in eV", "methods_and_checks": ["Plane-wave PAW in the DFT code. Sites and paths were searched on a learned potential that was corrected to each member's first method, and were converged in every semilocal one, while any hybrid's values are single points. A barrier for hopping is the highest saddle on the lowest route that was found from the adatom's lowest site to a copy of it, less that site's energy. On flat faces, mostly of metals, r²SCAN+rVV10's barriers have a median error of 26% against 87 measurements, which misses our mark of 20%."], "members": [{"member": "Al(100)", "r²SCAN+rVV10": 0.453, "PBEsol": 0.44, "RPBE": 0.433}, {"member": "fcc Co(100)", "RPBE": 0.171, "r²SCAN+rVV10": 0.067}, {"member": "Ni(100)", "RPBE": 0.26, "r²SCAN+rVV10": 0.231}, {"member": "Cu(100)", "r²SCAN+rVV10": 0.273, "PBEsol": 0.298, "RPBE": 0.269}, {"member": "Rh(100)", "note": "Its own record lists a doubt.", "r²SCAN+rVV10": 0.503, "PBEsol": 0.522, "RPBE": 0.474}, {"member": "Pd(100)", "note": "Its own record lists a doubt.", "PBEsol": 0.711, "r²SCAN+rVV10": 0.698, "RPBE": 0.66}, {"member": "Ag(100)", "r²SCAN+rVV10": 0.424, "PBEsol": 0.476, "RPBE": 0.373}, {"member": "Ir(100)", "r²SCAN+rVV10": 0.704, "PBEsol": 0.713, "RPBE": 0.66}, {"member": "Pt(100)", "r²SCAN+rVV10": 0.887, "PBEsol": 0.883, "RPBE": 0.824}, {"member": "Au(100)", "note": "Its own record lists a doubt, and the adatom is only metastable on the surface. A rearranged structure has an adsorption energy of -6.80 eV in r²SCAN+rVV10.", "r²SCAN+rVV10": 0.763, "PBEsol": 0.798, "RPBE": 0.693}], "agreement": {"margin": 0.02, "RPBE against r²SCAN+rVV10": {"on_each_member's_sign": {"agree": 10, "disagree": 0}, "on_each_pair's_order": {"agree": 43, "disagree": 0, "too_close_to_tell": 2}, "mean_difference": -0.0186, "mean_absolute_difference_as_percent_of_the_mean_size": 9.0, "mean_absolute_difference_in_changes_between_members_as_percent_of_their_mean_size": 17.9}, "PBEsol against r²SCAN+rVV10": {"on_each_member's_sign": {"agree": 8, "disagree": 0}, "on_each_pair's_order": {"agree": 26, "disagree": 1, "too_close_to_tell": 1}, "mean_difference": 0.017, "mean_absolute_difference_as_percent_of_the_mean_size": 3.6, "mean_absolute_difference_in_changes_between_members_as_percent_of_their_mean_size": 10.1}}}, {"quantity": "barrier for exchange with a surface atom, in eV", "methods_and_checks": ["Plane-wave PAW in the DFT code. Sites and paths were searched on a learned potential that was corrected to each member's first method, and were converged in every semilocal one, while any hybrid's values are single points. In an exchange the adatom takes a surface atom's place, and that atom becomes the adatom. On flat faces, mostly of metals, r²SCAN+rVV10's barriers have a median error of 26% against 87 measurements, which misses our mark of 20%."], "members": [{"member": "Al(100)", "r²SCAN+rVV10": 0.392, "PBEsol": 0.311, "RPBE": 0.258}, {"member": "Pd(100)", "note": "Its own record lists a doubt.", "PBEsol": 0.961, "r²SCAN+rVV10": 0.915, "RPBE": 0.71}, {"member": "Ag(100)", "r²SCAN+rVV10": 0.455, "PBEsol": 0.519, "RPBE": 0.257}, {"member": "Pt(100)", "r²SCAN+rVV10": 0.88, "PBEsol": 0.979, "RPBE": 0.694}, {"member": "Au(100)", "note": "Its own record lists a doubt, and the adatom is only metastable on the surface. A rearranged structure has an adsorption energy of -6.80 eV in r²SCAN+rVV10.", "r²SCAN+rVV10": 0.088, "PBEsol": 0.164, "RPBE": 0.024}], "agreement": {"margin": 0.02, "all methods": {"on_each_member's_sign": {"agree": 5, "disagree": 0}, "on_each_pair's_order": {"agree": 8, "disagree": 0, "too_close_to_tell": 2}}, "PBEsol against r²SCAN+rVV10": {"on_each_member's_sign": {"agree": 5, "disagree": 0}, "on_each_pair's_order": {"agree": 9, "disagree": 0, "too_close_to_tell": 1}, "mean_difference": 0.0408, "mean_absolute_difference_as_percent_of_the_mean_size": 13.4, "mean_absolute_difference_in_changes_between_members_as_percent_of_their_mean_size": 18.2}, "RPBE against r²SCAN+rVV10": {"on_each_member's_sign": {"agree": 5, "disagree": 0}, "on_each_pair's_order": {"agree": 8, "disagree": 0, "too_close_to_tell": 2}, "mean_difference": -0.157, "mean_absolute_difference_as_percent_of_the_mean_size": 28.8, "mean_absolute_difference_in_changes_between_members_as_percent_of_their_mean_size": 16.2}}}, {"quantity": "adsorption energy, in eV", "methods_and_checks": ["Plane-wave PAW in the DFT code. Sites and paths were searched on a learned potential that was corrected to each member's first method, and were converged in every semilocal one, while any hybrid's values are single points. An adsorption energy is from the clean slab and the free atom, and is negative where the atom binds. Against 26 measured adsorption energies of metal atoms, nearly all on metals, r²SCAN+rVV10's median error is 26% (0.53 eV; always guessing the measured median gives 15%), and it binds too strongly in 21. That misses our mark of 10%."], "members": [{"member": "Al(100)", "r²SCAN+rVV10": -3.943, "PBEsol": -4.263, "RPBE": -3.594}, {"member": "fcc Co(100)", "RPBE": -4.584, "r²SCAN+rVV10": -4.79}, {"member": "Ni(100)", "RPBE": -5.118, "r²SCAN+rVV10": -5.96}, {"member": "Cu(100)", "r²SCAN+rVV10": -4.35, "PBEsol": -4.628, "RPBE": -3.485}, {"member": "Rh(100)", "note": "Its own record lists a doubt.", "r²SCAN+rVV10": -7.079, "PBEsol": -7.229, "RPBE": -6.063}, {"member": "Pd(100)", "note": "Its own record lists a doubt.", "PBEsol": -7.54, "r²SCAN+rVV10": -7.249, "RPBE": -6.291}, {"member": "Ag(100)", "r²SCAN+rVV10": -3.433, "PBEsol": -3.887, "RPBE": -2.76}, {"member": "Ir(100)", "r²SCAN+rVV10": -7.852, "PBEsol": -7.851, "RPBE": -6.743}, {"member": "Pt(100)", "r²SCAN+rVV10": -8.357, "PBEsol": -8.356, "RPBE": -7.21}, {"member": "Au(100)", "note": "Its own record lists a doubt, and the adatom is only metastable on the surface. A rearranged structure has an adsorption energy of -6.80 eV in r²SCAN+rVV10.", "r²SCAN+rVV10": -5.587, "PBEsol": -5.845, "RPBE": -4.732}], "agreement": {"margin": 0.02, "all methods": {"on_each_member's_sign": {"agree": 10, "disagree": 0}, "on_each_pair's_order": {"agree": 44, "disagree": 1}}, "RPBE against r²SCAN+rVV10": {"on_each_member's_sign": {"agree": 10, "disagree": 0}, "on_each_pair's_order": {"agree": 44, "disagree": 1}, "mean_difference": 0.802, "mean_absolute_difference_as_percent_of_the_mean_size": 13.7, "mean_absolute_difference_in_changes_between_members_as_percent_of_their_mean_size": 17.0}, "PBEsol against r²SCAN+rVV10": {"on_each_member's_sign": {"agree": 8, "disagree": 0}, "on_each_pair's_order": {"agree": 28, "disagree": 0}, "mean_difference": -0.219, "mean_absolute_difference_as_percent_of_the_mean_size": 3.7, "mean_absolute_difference_in_changes_between_members_as_percent_of_their_mean_size": 8.2}}}]}